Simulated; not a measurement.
{"formula": "Ni2Pd4Zn", "space_group": "C2/m", "property": "Bader charges", "method": {"name": "r²SCAN, with Bader's analysis of the density", "program": "our DFT code", "known_error": "In our tests on over 100 crystals, our DFT code's and VASP's mean charges of an element differed by 0.01 e in the median, and by about 0.3 e at most, in perchlorates, where our DFT code's match a calculation with all the electrons."}, "notes": ["A Bader charge is not an oxidation state: in a salt it's usually smaller, and in an alloy it also counts how the atoms share the space.", "Our own script averages the atoms' charges, and gives any maximum of the density on a bond between two like atoms of a non-metal or metalloid to those atoms.", "Electrons between the atoms, as in an electride, count as an atom's unless the density has a maximum there.", "The remaining notes are on the crystal's structure and ground state.", "r²SCAN can give a metal moments that are too large, or that the real one lacks, and can choose the wrong order."], "values": {"mean_charges_e": {"Ni": 0.26, "Pd": -0.26, "Zn": 0.53}, "mean_basin_volumes_Å3": {"Ni": 11.2, "Pd": 15.4, "Zn": 11.0}}, "structure": {"cell": {"a": 8.703, "b": 3.606, "c": 6.125, "beta": 98.36}, "sites": [["Ni", "4i", 0.1466, 0, 0.4354], ["Pd", "4i", 0.295, 0, 0.8495], ["Pd", "4i", 0.4273, 0, 0.2953], ["Zn", "2a", 0, 0, 0]], "relaxed_in": "r²SCAN", "starting_structure": "a calculated one from the Alexandria database"}, "ground_state": {"method": "r²SCAN", "program": "our DFT code", "energy_above_hull_meV_per_atom": 75, "magnetic_order": "ferromagnetic"}, "run_times": {"this_property": ["Our DFT code, r²SCAN single point with Bader charges (7 atoms, 960 k-points, spin-polarised): 60 s on 16 vCPUs (AMD EPYC)."]}}